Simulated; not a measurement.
{"material": "CuBi", "family": "compounds of solder joints and wire bonds", "design": {"compound": "CuBi", "pad": "Cu", "solder": "Bi"}, "formula": "CuBi", "started_from": "a measured structure of the plain compound (Clarke et al., Chemistry of Materials, 2017; Crystallography Open Database 4002817)", "space_group_of_that_start": "Pmma", "method": "r²SCAN, at 0 K, with the cell and atoms relaxed and without spin–orbit coupling", "check_against_measurements": {"summary": "For plain compounds the change of volume passed its check against diffraction, where differences between two missed by 1.6 percentage points (root mean square, 106 crystals), or 2.1 for those of Fe and Co (19). Differences in the heat missed calorimetry's by 11 kJ for each mole of atoms on 44 crystals, and by 9 on 8 of Fe and Co. Young's modulus was compared with measurements on 15, one of them calculated in another structure, while Fe₃Al, tried later, gave no value. The energy above rivals is unchecked.", "properties": {"change of volume": {"bar": "met", "least_change_taken_as_resolved": "2.2 percentage points"}, "heat of reaction": {"bar": "missed, with an error in a change of 11 kJ for each mole of atoms, against a bar of 8 and 27 for predicting no change", "least_change_taken_as_resolved": "11.1 kJ/mol of atoms"}, "Young's modulus": {"bar": "missed, with an error in a ratio of a factor of 1.33, against a bar of 1.22 and 1.58 for predicting no change", "least_change_taken_as_resolved": "34%"}}}, "warnings": "The compound is in the lowest of the ordered structures that were tried, which isn't always the one that is known, and it may form only when hot or under pressure. Most measured compounds of Cu, Ni, Fe and Co give out more heat than is calculated, so a positive heat needn't mean that one doesn't form. The rivals are the elements and a list of binary compounds, calculated in the same way, with no solid solutions or ternary compounds. Phonons aren't tested.", "volume_change_on_forming_from_the_solid_elements_percent": -6.84, "heat_of_formation_kJ_per_mole_of_atoms": 8.16, "energy_above_its_rivals_kJ_per_mole_of_atoms": 8.16, "rivals_lowest_mixture_by_shares_of_the_atoms": {"Cu": 0.5, "Bi": 0.5}, "largest_move_of_an_atom_on_relaxing_angstrom": 0.14, "largest_strain_of_the_cells_shape_percent": 3.5, "passes_the_test_of_stability": true, "test_of_stability": "On relaxing, no atom moves by over 0.6 Å and the cell's shape strains by at most 12%. The crystal also lies at most 5 kJ for each mole of atoms above its rivals, or, if the compound without additives already lies above its own rivals, at most 5 kJ more than that.", "volume_cubic_angstrom_per_atom": 22.498, "density_g_per_cm3": 10.057, "structure_before_relaxing": {"cell_angstrom": [[5.189, 0.0, 0.0], [0.0, 4.231, 0.0], [0.0, 0.0, 7.867]], "symbols": ["Cu", "Cu", "Cu", "Cu", "Bi", "Bi", "Bi", "Bi"], "fractional_positions": [[0.0, 0.0, 0.0], [0.5, 0.0, 0.0], [0.25, 0.5, 0.0816], [0.75, 0.5, 0.9184], [0.25, 0.0, 0.3187], [0.75, 0.0, 0.6813], [0.25, 0.5, 0.7407], [0.75, 0.5, 0.2593]]}, "structure_after_relaxing": {"cell_angstrom": [[5.1404, 0.0, 0.0], [-0.0, 4.2422, 0.0], [0.0, 0.0, 8.2538]], "symbols": ["Cu", "Cu", "Cu", "Cu", "Bi", "Bi", "Bi", "Bi"], "fractional_positions": [[0.0, 0.0, 0.0], [0.5, -0.0, 0.0], [0.25, 0.5, 0.07558], [0.75, 0.5, 0.92442], [0.25, -0.0, 0.30223], [0.75, -0.0, 0.69777], [0.25, 0.5, 0.7516], [0.75, 0.5, 0.2484]]}, "hill_moduli_GPa": {"young": 28.6, "bulk": 35.7, "shear": 10.5}, "elastic_constants_in_the_relaxed_structures_axes_GPa": [[101.6, 61.5, 10.7, 0.0, 0.0, 0.0], [61.5, 103.3, 7.8, 0.0, 0.0, 0.0], [10.7, 7.8, 33.3, 0.0, 0.0, 0.0], [0.0, 0.0, 0.0, 0.2, 0.0, -0.0], [0.0, 0.0, 0.0, 0.0, 4.0, -0.0], [0.0, 0.0, 0.0, -0.0, -0.0, 42.6]], "elasticity": "Voigt order xx, yy, zz, yz, xz, xy, with engineering shears, from stresses under strains of about 1% with the atoms relaxed. The moduli are Hill's means for random grains.", "run_times": ["r²SCAN relaxation of the cell, 2 runs (8 atoms): 65 to 67 s each on 16 vCPUs (AMD EPYC).", "r²SCAN relaxation in a strained cell, 9 runs (8 atoms): 84 to 367 s each on 16 vCPUs (AMD EPYC, Intel Xeon).", "r²SCAN bands in the DFT code (8 atoms): 23 s on 16 vCPUs (AMD EPYC)."]}